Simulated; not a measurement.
{"formula": "La4CSe2S", "space_group": "P2/m", "property": "relaxed structure and formation energy", "method": {"name": "r²SCAN+rVV10", "program": "dft", "known_error": "On compounds with a large volume per atom in our tests, it missed measured formation enthalpies by 0.06 eV per atom and volumes by 1.7% on average. Its competing phases and elements may have used one too. Put on one zero, their energies agreed within 0.13 meV per atom in nine of ten, but about one magnetic run in fifty ended in another state."}, "notes": ["A learned potential took the relaxation's first steps, and DFT finished it. No distortion of lower symmetry was looked for, except any that an order of spins or orbitals brings, so the crystal may be unstable against one.", "The hull is built from a list of measured and predicted phases of these elements, in the same method. Most of those were relaxed by a learned potential and then loosely by DFT, which in a few left the potential's cell as it was.", "The states at the Fermi level are averaged over about 0.1 eV.", "A label such as La1 counts that element's sites, in the structure's order.", "Our list of phases has no other structure of this formula, so none was compared."], "values": {"formation_energy_eV_per_atom": -1.837, "energy_above_hull_meV_per_atom": 8, "cohesive_energy_eV_per_atom": 5.98, "band_gap_eV": 0.0, "states_at_fermi_level_per_eV_per_atom": 0.34, "unenhanced_sommerfeld_coefficient_mJ_per_K2_per_mol_of_atoms": 0.8, "density_g_per_cm3": 6.12, "volume_Å3_per_atom": 25.7, "magnetic_order": "none", "dimensions_of_bonding": 3, "is_polar": false, "nearest_neighbours_Å": {"La–C": 2.73, "La–S": 2.91, "La–Se": 3.01}, "neighbours": {"La1": "1 C at 2.73 Å, 2 S at 2.91 Å, 3 Se (2 at 3.01 and 1 at 3.18 Å) and 4 La (2 at 3.85 and 2 at 3.91 Å) [LaCS₂Se₃ octahedron, angles 84 to 94°]", "La2": "2 C at 2.76 Å, 1 S at 2.92 Å, 3 Se (1 at 3.01 and 2 at 3.15 Å) and 5 La (1 at 3.69, 2 at 3.85 and 2 at 3.91 Å) [LaC₂SSe₃ octahedron, angles 81 to 96°]", "C": "6 La (2 at 2.73 and 4 at 2.76 Å)", "Se1": "6 La at 3.01 Å", "Se2": "6 La (4 at 3.15 and 2 at 3.18 Å)", "S": "6 La (4 at 2.91 and 2 at 2.92 Å)"}, "lowest_mixture_of_other_formulas": [{"formula": "La6CSe3S2", "space_group": "C2/m", "share_of_atoms": 0.643, "formation_energy_eV_per_atom": -2.028, "structure_is_from": "Alexandria"}, {"formula": "La6CSe5", "space_group": "C2/m", "share_of_atoms": 0.214, "formation_energy_eV_per_atom": -1.952, "structure_is_by_analogy": true}, {"formula": "La2C2S", "space_group": "C2/m", "share_of_atoms": 0.089, "formation_energy_eV_per_atom": -1.249, "structure_is_from": "our own calculations"}, {"formula": "La2C", "space_group": "R-3m", "share_of_atoms": 0.054, "formation_energy_eV_per_atom": -0.22, "structure_is_by_analogy": true}], "energy_above_that_mixture_meV_per_atom": 8}, "structure": {"cell": {"a": 7.192, "b": 4.112, "c": 7.34, "beta": 108.7}, "sites": [["La", "2m", 0.2385, 0, 0.7765], ["La", "2n", 0.2208, 0.5, 0.2148], ["C", "1a", 0, 0, 0], ["Se", "1f", 0, 0.5, 0.5], ["Se", "1g", 0.5, 0, 0.5], ["S", "1e", 0.5, 0.5, 0]], "relaxed_in": "r²SCAN+rVV10", "before_relaxation": {"source": "a calculated one from the Alexandria database", "space_group": "P2/m", "cell": {"a": 7.216, "b": 4.118, "c": 7.37, "beta": 108.68}, "sites": [["La", "2m", 0.2384, 0, 0.7772], ["La", "2n", 0.2208, 0.5, 0.2144], ["C", "1a", 0, 0, 0], ["Se", "1f", 0, 0.5, 0.5], ["Se", "1g", 0.5, 0, 0.5], ["S", "1e", 0.5, 0.5, 0]]}}, "notes_on_the_results": {"notes": ["Through its 1 C, 3 Se and 2 S, La1 shares edges with 12 La, and corners with 6 La (La–C/S/Se–La 180°). Through its 2 C, 3 Se and 1 S, La2 shares edges with 12 La, and corners with 6 La (La–C/S/Se–La 180°).", "The formation energy is relative to double hcp La, graphite, trigonal Se and orthorhombic S₈.", "No lower state came from starting with parallel spins."]}, "run_times": {"relaxation_and_ground_state": ["The learned potential PET-MAD, first guess at the structure, which DFT may not use (8 atoms): 11 s on 4 vCPUs (Intel Xeon).", "r²SCAN+rVV10 single point, 2 runs (8 atoms): 14 s (144 k-points, light settings) and 20 s (50 k-points, spin-polarised) on 4 vCPUs (AMD EPYC).", "r²SCAN+rVV10 single point, 3 runs (8 atoms): from 10 s (144 k-points, spin-polarised, light settings) to 17 s (420 k-points) on 16 vCPUs (AMD EPYC), summing to 37 s.", "r²SCAN+rVV10 relaxation (8 atoms, 200 k-points, 4 steps): 16 s on 16 vCPUs (AMD EPYC).", "r²SCAN+rVV10 single point with band energies (8 atoms, 240 k-points, bands at 324 k-points): 18 s on 16 vCPUs (AMD EPYC).", "Together these used 22 vCPU-minutes."]}}